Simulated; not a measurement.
{"material": "amorphous Ta₀.₉Si₀.₁O₂.₄₅ on SiGe", "family": "amorphous insulators on silicon, germanium and other cubic channels", "design": {"channel": "SiGe", "host": "Ta", "guest": "Si", "share": 0.1, "nitrogen": 0}, "what": "one periodic stack of amorphous Ta₀.₉Si₀.₁O₂.₄₅ and SiGe(001), with two interfaces", "formula": "Ta30Ge44O97Si47", "method": "A stack is periodic, with two abrupt interfaces on SiGe(001), and has no native oxide, interlayer, hydrogen or fixed charge. The insulator has just enough extra anions to take the electrons of the faces' cut bonds. The channel is an unstrained, ordered cell of eight atoms, and not a random alloy. The insulator was melted and quenched between the faces by the learned potential PET-MAD, with every mass set to 25 u, under restraints that keep the channel whole, its back bonds free of anions, the anions apart and the film unpolarised. Then r²SCAN relaxed it for up to about eight steps at one k-point, with the channel's inner planes held, and lined up the two sides by the potentials at their atoms. The insulator's edges are medians over 6 cells of the glass alone, which PET-MAD quenched and r²SCAN relaxed. They are from PBE0 with 1/ε∞ of exact exchange, in one snapshot of PET-MAD's zero-point and 300 K vibrations. The channel's edges are HSE06's at r²SCAN's lattice, with the valence edge raised as spin–orbit coupling raises r²SCAN's. The code is our DFT code, but for the channel's lattice and spin–orbit shift and the glass's ε∞, which are VASP's.", "check_against_measurements": {"summary": "This method failed its check, against internal photoemission from one group on 12 channels and photoemission from seven groups on silicon. Between channels, a change in the insulator's conduction edge over the channel's valence edge was 0.68 eV off (root mean square), where 0.5 was allowed and predicting no change gives 0.70. A change of insulator was 0.69 eV off for electrons, against 0.64, and 0.87 for holes, against 0.92. Without silica, both were about twice as far off as predicting no change. Against internal photoemission, the conduction edges of insulators other than silica lay 0.5 eV too low on silicon, on average, and 0.5 eV too high on germanium. Barriers for holes were 0.7 eV too high on average, and Al₂O₃'s and HfO₂'s on silicon 0.9 to 2.3 eV too high. Nine of the alloy channels weren't compared, SiGe among them. The channel's gap, which the barrier for electrons subtracts, is unchecked, as are the density, the permittivity and the bonds.", "properties": {}}, "caveats": ["The potential feels no long-range field, and it sets where the ions near the interface end up, and so the interface's dipole. Melting eight pairs again in r²SCAN moved their mean barriers by up to 0.7 eV, and the standard errors leave that out.", "A stack has a gap if r²SCAN gives it over 0.3 eV at its one k-point. The others are averaged in, and the mean is unsound if they are the majority.", "By our own rule, a cell is partly crystallised if its cations' strongest Bragg peak is over half a perfect crystal's. Glassy ones have 0.15 to 0.4 of it, and some lie between.", "The hybrid's gaps of these glasses can miss those of real films by about 2 eV either way. Silica's is 9.9 eV against a measured 8.9 (Afanas'ev and Stesmans, 2000)."], "this_stack": {"electron_barrier_ev": 0.679, "hole_barrier_ev": 4.23, "r2scan_gap_at_one_k_point_ev": 0.625}, "mean_of_all_stacks": {"electron_barrier_ev": 1.037, "hole_barrier_ev": 3.871, "percent_with_a_gap": 90.0}, "partly_crystallised": false, "strongest_bragg_peak_of_the_cations": 0.262, "mean_atom_of_the_channel_faces": {"bonds_to_insulator_anions": 2.188, "bonds_to_insulator_cations": 0.0, "bonds_along_the_face": 0.0, "share_with_under_four_bonds": 0.0}, "largest_force_left_ev_angstrom": 0.103, "quench_ps": 13.8, "structure_from_learned_potential": {"lattice_angstrom": [[11.106, 0.0, 0.0], [0.0, 11.106, 0.0], [0.0, 0.0, 31.263]], "sites_fractional": [["Si", 0.983, 0.9889, 0.4453], ["Ge", 0.2688, 0.2762, 0.4456], ["Si", 0.985, 0.4704, 0.4431], ["Ge", 0.2565, 0.7754, 0.4463], ["Si", 0.4822, 0.939, 0.4735], ["Ge", 0.7788, 0.2694, 0.4323], ["Si", 0.4791, 0.4833, 0.4404], ["Ge", 0.7799, 0.7765, 0.4431], ["Si", 0.1232, 0.3743, 0.3978], ["Ge", 0.3954, 0.1155, 0.4071], ["Si", 0.1186, 0.8828, 0.4003], ["Ge", 0.376, 0.6323, 0.4004], ["Si", 0.6165, 0.3754, 0.3972], ["Ge", 0.8906, 0.1207, 0.3942], ["Si", 0.6125, 0.8869, 0.4088], ["Ge", 0.8865, 0.6236, 0.4009], ["Si", 0.0091, 0.2505, 0.3527], ["Ge", 0.2519, 0.0091, 0.3583], ["Si", 0.0056, 0.7508, 0.3559], ["Ge", 0.2471, 0.5056, 0.3557], ["Si", 0.4986, 0.2447, 0.3556], ["Ge", 0.7408, 0.0008, 0.3574], ["Si", 0.5062, 0.7559, 0.3581], ["Ge", 0.7471, 0.5052, 0.3562], ["Si", 0.1223, 0.125, 0.3108], ["Ge", 0.3778, 0.375, 0.3108], ["Si", 0.1223, 0.625, 0.3108], ["Ge", 0.3778, 0.875, 0.3108], ["Si", 0.6223, 0.125, 0.3108], ["Ge", 0.8778, 0.375, 0.3108], ["Si", 0.6223, 0.625, 0.3108], ["Ge", 0.8778, 0.875, 0.3108], ["Si", 0.0027, 0.0, 0.2664], ["Ge", 0.2472, 0.25, 0.2664], ["Si", 0.0027, 0.5, 0.2664], ["Ge", 0.2472, 0.75, 0.2664], ["Si", 0.5027, 0.0, 0.2664], ["Ge", 0.7472, 0.25, 0.2664], ["Si", 0.5027, 0.5, 0.2664], ["Ge", 0.7472, 0.75, 0.2664], ["Si", 0.1223, 0.375, 0.222], ["Ge", 0.3778, 0.125, 0.222], ["Si", 0.1223, 0.875, 0.222], ["Ge", 0.3778, 0.625, 0.222], ["Si", 0.6223, 0.375, 0.222], ["Ge", 0.8778, 0.125, 0.222], ["Si", 0.6223, 0.875, 0.222], ["Ge", 0.8778, 0.625, 0.222], ["Si", 0.0027, 0.25, 0.1776], ["Ge", 0.2472, 0.0, 0.1776], ["Si", 0.0027, 0.75, 0.1776], ["Ge", 0.2472, 0.5, 0.1776], ["Si", 0.5027, 0.25, 0.1776], ["Ge", 0.7472, 0.0, 0.1776], ["Si", 0.5027, 0.75, 0.1776], ["Ge", 0.7472, 0.5, 0.1776], ["Si", 0.1223, 0.125, 0.1332], ["Ge", 0.3778, 0.375, 0.1332], ["Si", 0.1223, 0.625, 0.1332], ["Ge", 0.3778, 0.875, 0.1332], ["Si", 0.6223, 0.125, 0.1332], ["Ge", 0.8778, 0.375, 0.1332], ["Si", 0.6223, 0.625, 0.1332], ["Ge", 0.8778, 0.875, 0.1332], ["Si", 0.0071, 0.9962, 0.089], ["Ge", 0.2435, 0.2591, 0.0866], ["Si", 0.0041, 0.502, 0.0872], ["Ge", 0.2467, 0.7465, 0.0889], ["Si", 0.496, 0.0102, 0.0908], ["Ge", 0.7593, 0.2409, 0.0897], ["Si", 0.5031, 0.5006, 0.0875], ["Ge", 0.7457, 0.7513, 0.0883], ["Si", 0.1052, 0.3667, 0.0396], ["Ge", 0.3863, 0.1412, 0.0433], ["Si", 0.1108, 0.8589, 0.0452], ["Ge", 0.3761, 0.6268, 0.0415], ["Si", 0.632, 0.367, 0.0494], ["Ge", 0.8983, 0.1257, 0.0415], ["Si", 0.611, 0.8818, 0.0493], ["Ge", 0.8923, 0.6468, 0.0433], ["Si", 0.0439, 0.1686, 0.9801], ["Ge", 0.2528, 0.9911, 0.0122], ["Si", 0.0082, 0.7371, 0.9812], ["Ge", 0.2138, 0.5254, 0.9984], ["Si", 0.5413, 0.2396, 0.9981], ["Ge", 0.7298, 0.016, 0.0074], ["Si", 0.4704, 0.7909, 0.0031], ["Ge", 0.7717, 0.4899, 0.011], ["O", 0.018, 0.6995, 0.8531], ["Ta", 0.9069, 0.9729, 0.584], ["Ta", 0.1337, 0.5991, 0.533], ["O", 0.4502, 0.5719, 0.5418], ["Ta", 0.5873, 0.6759, 0.5187], ["Ta", 0.7605, 0.2149, 0.8623], ["O", 0.7369, 0.7161, 0.4944], ["O", 0.8783, 0.1495, 0.7087], ["O", 0.5214, 0.6257, 0.6578], ["Ta", 0.8952, 0.9625, 0.9199], ["O", 0.7264, 0.1936, 0.8037], ["O", 0.6241, 0.172, 0.6515], ["O", 0.7696, 0.939, 0.9594], ["O", 0.643, 0.6665, 0.5757], ["O", 0.775, 0.0562, 0.8807], ["O", 0.5008, 0.166, 0.8428], ["O", 0.4925, 0.5166, 0.8967], ["O", 0.0038, 0.8669, 0.9544], ["O", 0.9164, 0.2653, 0.8658], ["Ta", 0.6763, 0.8298, 0.8405], ["Ta", 0.8954, 0.6388, 0.8867], ["O", 0.3473, 0.2902, 0.6184], ["Ta", 0.9869, 0.646, 0.612], ["Ta", 0.0688, 0.1824, 0.5325], ["O", 0.941, 0.1132, 0.9448], ["O", 0.6256, 0.0916, 0.729], ["O", 0.8534, 0.5599, 0.8259], ["O", 0.2458, 0.1342, 0.8445], ["O", 0.923, 0.8148, 0.597], ["O", 0.519, 0.8259, 0.5069], ["O", 0.7827, 0.8005, 0.7937], ["O", 0.8225, 0.5992, 0.6269], ["O", 0.4413, 0.4685, 0.7204], ["O", 0.8778, 0.4091, 0.9774], ["Ta", 0.7934, 0.5162, 0.72], ["O", 0.0269, 0.9701, 0.8754], ["Ta", 0.9312, 0.3483, 0.9245], ["O", 0.2687, 0.8956, 0.7248], ["O", 0.5645, 0.5598, 0.4731], ["O", 0.6598, 0.5228, 0.97], ["Ta", 0.459, 0.1696, 0.6398], ["O", 0.1872, 0.2491, 0.4961], ["O", 0.8054, 0.8105, 0.8821], ["O", 0.4987, 0.2908, 0.7757], ["Si", 0.5177, 0.1614, 0.5402], ["O", 0.6111, 0.6727, 0.8296], ["O", 0.6174, 0.9638, 0.8084], ["Ta", 0.3211, 0.0505, 0.7193], ["O", 0.3974, 0.0286, 0.6643], ["O", 0.5247, 0.76, 0.9564], ["O", 0.499, 0.0641, 0.5016], ["O", 0.9189, 0.67, 0.945], ["O", 0.5371, 0.8616, 0.8785], ["O", 0.8881, 0.8867, 0.4614], ["O", 0.5222, 0.3198, 0.9542], ["O", 0.8321, 0.05, 0.6287], ["Ta", 0.4006, 0.4321, 0.5676], ["O", 0.1164, 0.0228, 0.7916], ["Ta", 0.3587, 0.2378, 0.8226], ["O", 0.6976, 0.4611, 0.6763], ["O", 0.8049, 0.0133, 0.5381], ["O", 0.2912, 0.9434, 0.8945], ["O", 0.8789, 0.3768, 0.4574], ["Si", 0.4078, 0.3365, 0.7377], ["Ta", 0.5802, 0.1164, 0.786], ["O", 0.0997, 0.2928, 0.6755], ["O", 0.3391, 0.363, 0.8615], ["O", 0.3226, 0.504, 0.6225], ["Ta", 0.3218, 0.5168, 0.8916], ["O", 0.6516, 0.372, 0.8545], ["O", 0.0586, 0.489, 0.6246], ["O", 0.2047, 0.7158, 0.4963], ["O", 0.2254, 0.5672, 0.8456], ["Ta", 0.6957, 0.523, 0.8273], ["O", 0.5614, 0.4372, 0.5995], ["Ta", 0.409, 0.8342, 0.9153], ["O", 0.0336, 0.0661, 0.4856], ["Ta", 0.8734, 0.8394, 0.744], ["Ta", 0.0205, 0.0821, 0.7469], ["O", 0.145, 0.689, 0.5846], ["Ta", 0.1729, 0.9699, 0.8475], ["Ta", 0.1029, 0.3884, 0.736], ["O", 0.9698, 0.5926, 0.5526], ["O", 0.3975, 0.0829, 0.7731], ["O", 0.0564, 0.0401, 0.5704], ["O", 0.3637, 0.8885, 0.98], ["O", 0.0408, 0.2488, 0.7628], ["O", 0.9811, 0.4857, 0.8982], ["O", 0.2583, 0.4779, 0.9441], ["O", 0.2275, 0.6761, 0.755], ["O", 0.0927, 0.4996, 0.78], ["O", 0.343, 0.9057, 0.4633], ["Ta", 0.6216, 0.4336, 0.9223], ["O", 0.2808, 0.7111, 0.6771], ["O", 0.3359, 0.6924, 0.9025], ["O", 0.7738, 0.9146, 0.6995], ["O", 0.1313, 0.6566, 0.9801], ["O", 0.2041, 0.8172, 0.8246], ["O", 0.9026, 0.2268, 0.5352], ["O", 0.8054, 0.6799, 0.7198], ["O", 0.0728, 0.2864, 0.9484], ["O", 0.4692, 0.1015, 0.5845], ["O", 0.1181, 0.2687, 0.583], ["Ta", 0.1341, 0.6604, 0.8061], ["O", 0.2364, 0.466, 0.5492], ["O", 0.2814, 0.323, 0.7663], ["O", 0.4027, 0.2319, 0.7006], ["O", 0.6586, 0.1935, 0.5498], ["O", 0.3728, 0.3983, 0.4602], ["O", 0.6991, 0.4751, 0.7684], ["O", 0.0652, 0.5177, 0.4821], ["O", 0.6271, 0.1268, 0.9859], ["O", 0.0165, 0.7399, 0.761], ["O", 0.7499, 0.3011, 0.9203], ["O", 0.0455, 0.7058, 0.6696], ["Si", 0.7773, 0.1546, 0.5235], ["O", 0.1638, 0.0873, 0.9783], ["Ta", 0.7493, 0.0771, 0.6844], ["Ta", 0.1438, 0.7732, 0.713], ["Ta", 0.1705, 0.3674, 0.6308], ["O", 0.7396, 0.1681, 0.4746], ["O", 0.9453, 0.4469, 0.717], ["O", 0.8888, 0.9926, 0.7721], ["O", 0.1701, 0.108, 0.7122], ["Ta", 0.3614, 0.5686, 0.6763], ["O", 0.4484, 0.2911, 0.5358], ["Ta", 0.6494, 0.5607, 0.6252], ["O", 0.2206, 0.4667, 0.6952], ["O", 0.7355, 0.5544, 0.8927], ["O", 0.0267, 0.9172, 0.7137]]}, "structure_after_r2scan": {"lattice_angstrom": [[11.106, 0.0, 0.0], [0.0, 11.106, 0.0], [0.0, 0.0, 31.263]], "sites_fractional": [["Si", 0.9817, 0.982, 0.4417], ["Ge", 0.2711, 0.2693, 0.4436], ["Si", 0.9824, 0.4639, 0.4417], ["Ge", 0.2573, 0.768, 0.4452], ["Si", 0.485, 0.9277, 0.4711], ["Ge", 0.7756, 0.2652, 0.4312], ["Si", 0.4784, 0.4765, 0.4388], ["Ge", 0.7802, 0.7692, 0.4413], ["Si", 0.1234, 0.3682, 0.3981], ["Ge", 0.3994, 0.1102, 0.4067], ["Si", 0.1218, 0.877, 0.3995], ["Ge", 0.3757, 0.6274, 0.4], ["Si", 0.6152, 0.3696, 0.3961], ["Ge", 0.8886, 0.1194, 0.393], ["Si", 0.6133, 0.8778, 0.409], ["Ge", 0.887, 0.6193, 0.4], ["Si", 0.0082, 0.2493, 0.3519], ["Ge", 0.2524, 0.008, 0.3577], ["Si", 0.0048, 0.7489, 0.3551], ["Ge", 0.2447, 0.5018, 0.3553], ["Si", 0.495, 0.2423, 0.3546], ["Ge", 0.7383, 0.9968, 0.3571], ["Si", 0.5043, 0.7529, 0.3574], ["Ge", 0.746, 0.5017, 0.3557], ["Si", 0.1223, 0.125, 0.3108], ["Ge", 0.3778, 0.375, 0.3108], ["Si", 0.1223, 0.625, 0.3108], ["Ge", 0.3778, 0.875, 0.3108], ["Si", 0.6223, 0.125, 0.3108], ["Ge", 0.8778, 0.375, 0.3108], ["Si", 0.6223, 0.625, 0.3108], ["Ge", 0.8778, 0.875, 0.3108], ["Si", 0.0027, 0.0, 0.2664], ["Ge", 0.2472, 0.25, 0.2664], ["Si", 0.0027, 0.5, 0.2664], ["Ge", 0.2472, 0.75, 0.2664], ["Si", 0.5027, 0.0, 0.2664], ["Ge", 0.7472, 0.25, 0.2664], ["Si", 0.5027, 0.5, 0.2664], ["Ge", 0.7472, 0.75, 0.2664], ["Si", 0.1223, 0.375, 0.222], ["Ge", 0.3778, 0.125, 0.222], ["Si", 0.1223, 0.875, 0.222], ["Ge", 0.3778, 0.625, 0.222], ["Si", 0.6223, 0.375, 0.222], ["Ge", 0.8778, 0.125, 0.222], ["Si", 0.6223, 0.875, 0.222], ["Ge", 0.8778, 0.625, 0.222], ["Si", 0.0027, 0.25, 0.1776], ["Ge", 0.2472, 0.0, 0.1776], ["Si", 0.0027, 0.75, 0.1776], ["Ge", 0.2472, 0.5, 0.1776], ["Si", 0.5027, 0.25, 0.1776], ["Ge", 0.7472, 0.0, 0.1776], ["Si", 0.5027, 0.75, 0.1776], ["Ge", 0.7472, 0.5, 0.1776], ["Si", 0.1223, 0.125, 0.1332], ["Ge", 0.3778, 0.375, 0.1332], ["Si", 0.1223, 0.625, 0.1332], ["Ge", 0.3778, 0.875, 0.1332], ["Si", 0.6223, 0.125, 0.1332], ["Ge", 0.8778, 0.375, 0.1332], ["Si", 0.6223, 0.625, 0.1332], ["Ge", 0.8778, 0.875, 0.1332], ["Si", 0.0074, 0.9938, 0.0888], ["Ge", 0.2428, 0.2592, 0.0868], ["Si", 0.0035, 0.5017, 0.087], ["Ge", 0.2477, 0.7442, 0.089], ["Si", 0.4947, 0.0103, 0.0906], ["Ge", 0.7601, 0.2396, 0.0893], ["Si", 0.5021, 0.5002, 0.0878], ["Ge", 0.7452, 0.7502, 0.0883], ["Si", 0.1014, 0.3624, 0.0395], ["Ge", 0.3806, 0.1374, 0.0421], ["Si", 0.1089, 0.8526, 0.0449], ["Ge", 0.3741, 0.6213, 0.0403], ["Si", 0.6262, 0.3623, 0.0496], ["Ge", 0.8942, 0.117, 0.0403], ["Si", 0.606, 0.8771, 0.0494], ["Ge", 0.8845, 0.6391, 0.0416], ["Si", 0.0344, 0.1547, 0.9804], ["Ge", 0.2475, 0.985, 0.0125], ["Si", 0.0041, 0.7279, 0.9835], ["Ge", 0.2098, 0.5193, 0.9992], ["Si", 0.5372, 0.2334, 0.999], ["Ge", 0.7229, 0.0091, 0.0077], ["Si", 0.4658, 0.7864, 0.0036], ["Ge", 0.7657, 0.4793, 0.0104], ["O", 0.0137, 0.6834, 0.8521], ["Ta", 0.9068, 0.9605, 0.5811], ["Ta", 0.1334, 0.5884, 0.5315], ["O", 0.4537, 0.5568, 0.5402], ["Ta", 0.5934, 0.6658, 0.5164], ["Ta", 0.751, 0.1998, 0.8614], ["O", 0.743, 0.7059, 0.4933], ["O", 0.8765, 0.1376, 0.7058], ["O", 0.5197, 0.6162, 0.6564], ["Ta", 0.8848, 0.9503, 0.9197], ["O", 0.7217, 0.1804, 0.8021], ["O", 0.6202, 0.1576, 0.6497], ["O", 0.7581, 0.9335, 0.9584], ["O", 0.6444, 0.6496, 0.5744], ["O", 0.7662, 0.0385, 0.8778], ["O", 0.5005, 0.1551, 0.8413], ["O", 0.4895, 0.5049, 0.8951], ["O", 0.9885, 0.8553, 0.9548], ["O", 0.9065, 0.2487, 0.8649], ["Ta", 0.6747, 0.8175, 0.8403], ["Ta", 0.8935, 0.6201, 0.8874], ["O", 0.3449, 0.2761, 0.6154], ["Ta", 0.984, 0.6356, 0.6103], ["Ta", 0.0683, 0.1692, 0.5295], ["O", 0.9303, 0.1051, 0.943], ["O", 0.6258, 0.0784, 0.7273], ["O", 0.8524, 0.545, 0.8248], ["O", 0.2466, 0.1215, 0.8428], ["O", 0.9193, 0.8019, 0.5941], ["O", 0.5218, 0.8134, 0.505], ["O", 0.7825, 0.7903, 0.7931], ["O", 0.8211, 0.5873, 0.6285], ["O", 0.4406, 0.4549, 0.7182], ["O", 0.8691, 0.3956, 0.9759], ["Ta", 0.7927, 0.5055, 0.7168], ["O", 0.0233, 0.9586, 0.8763], ["Ta", 0.9243, 0.329, 0.9245], ["O", 0.2662, 0.886, 0.7235], ["O", 0.5662, 0.5516, 0.4715], ["O", 0.6569, 0.5147, 0.9677], ["Ta", 0.4556, 0.1557, 0.6375], ["O", 0.1891, 0.2371, 0.495], ["O", 0.8025, 0.7963, 0.8818], ["O", 0.4963, 0.2775, 0.7741], ["Si", 0.5194, 0.1484, 0.5385], ["O", 0.6111, 0.6618, 0.8276], ["O", 0.6126, 0.9489, 0.8064], ["Ta", 0.3182, 0.0406, 0.7175], ["O", 0.391, 0.0167, 0.662], ["O", 0.5214, 0.7544, 0.9569], ["O", 0.5032, 0.051, 0.5003], ["O", 0.921, 0.6548, 0.9442], ["O", 0.5344, 0.8476, 0.8775], ["O", 0.886, 0.8819, 0.4587], ["O", 0.5166, 0.3116, 0.9543], ["O", 0.8319, 0.0368, 0.6262], ["Ta", 0.4021, 0.4199, 0.5658], ["O", 0.1074, 0.0151, 0.7923], ["Ta", 0.3579, 0.2279, 0.8216], ["O", 0.6943, 0.4455, 0.6746], ["O", 0.8039, 0.0007, 0.5354], ["O", 0.2875, 0.9326, 0.8943], ["O", 0.8735, 0.374, 0.4567], ["Si", 0.4062, 0.3238, 0.7361], ["Ta", 0.5783, 0.1012, 0.7839], ["O", 0.111, 0.2857, 0.6746], ["O", 0.3357, 0.353, 0.8599], ["O", 0.3211, 0.4893, 0.6224], ["Ta", 0.3196, 0.5072, 0.8915], ["O", 0.6477, 0.3616, 0.8525], ["O", 0.0596, 0.4793, 0.6238], ["O", 0.2051, 0.7042, 0.4952], ["O", 0.2297, 0.5602, 0.8436], ["Ta", 0.6947, 0.5102, 0.8251], ["O", 0.5581, 0.4229, 0.5997], ["Ta", 0.4073, 0.8244, 0.9155], ["O", 0.0317, 0.058, 0.4829], ["Ta", 0.8701, 0.8268, 0.7429], ["Ta", 0.0171, 0.0709, 0.7466], ["O", 0.1413, 0.6804, 0.5831], ["Ta", 0.1686, 0.9594, 0.8486], ["Ta", 0.1013, 0.3801, 0.7347], ["O", 0.9674, 0.5781, 0.5526], ["O", 0.3962, 0.0702, 0.7712], ["O", 0.0567, 0.0271, 0.5674], ["O", 0.3593, 0.8814, 0.9798], ["O", 0.0364, 0.239, 0.7604], ["O", 0.9756, 0.4663, 0.8971], ["O", 0.2556, 0.4699, 0.9437], ["O", 0.225, 0.6696, 0.7552], ["O", 0.0894, 0.4893, 0.7798], ["O", 0.3438, 0.8967, 0.4634], ["Ta", 0.6169, 0.4212, 0.9219], ["O", 0.2807, 0.7038, 0.6761], ["O", 0.3343, 0.6821, 0.9029], ["O", 0.7722, 0.9022, 0.6972], ["O", 0.1285, 0.649, 0.9794], ["O", 0.1962, 0.8087, 0.8241], ["O", 0.9021, 0.215, 0.5335], ["O", 0.8003, 0.6701, 0.7184], ["O", 0.0663, 0.2729, 0.9491], ["O", 0.4683, 0.0878, 0.5824], ["O", 0.1122, 0.2579, 0.5816], ["Ta", 0.13, 0.6482, 0.806], ["O", 0.2356, 0.4554, 0.5493], ["O", 0.2794, 0.3114, 0.7645], ["O", 0.3994, 0.2201, 0.6986], ["O", 0.6596, 0.1811, 0.5489], ["O", 0.372, 0.3935, 0.4599], ["O", 0.7023, 0.4641, 0.7658], ["O", 0.0618, 0.5082, 0.4818], ["O", 0.6254, 0.1235, 0.9855], ["O", 0.0127, 0.7286, 0.7598], ["O", 0.7404, 0.2864, 0.9188], ["O", 0.0447, 0.6975, 0.6681], ["Si", 0.777, 0.1428, 0.5216], ["O", 0.1523, 0.0709, 0.977], ["Ta", 0.7491, 0.0639, 0.6815], ["Ta", 0.1419, 0.763, 0.7122], ["Ta", 0.17, 0.3558, 0.6267], ["O", 0.7386, 0.16, 0.4731], ["O", 0.9454, 0.4365, 0.7146], ["O", 0.8823, 0.9827, 0.7697], ["O", 0.1666, 0.0967, 0.7113], ["Ta", 0.3574, 0.5586, 0.6758], ["O", 0.4511, 0.2789, 0.5341], ["Ta", 0.6457, 0.5487, 0.6246], ["O", 0.2165, 0.4702, 0.698], ["O", 0.7325, 0.5426, 0.8908], ["O", 0.0247, 0.9065, 0.7133]]}, "definitions": "The barrier for holes is the channel's valence edge less the insulator's, and that for electrons is the insulator's conduction edge less the channel's. By our own rule, the glass's valence edge passes over one filled level for every 20 anions, which in oxides usually puts it 0.2 to 0.7 eV under the highest, and with nitrogen can put it further. Its conduction edge passes over up to as many empty levels that are spread over fewer than ten atoms.", "run_times": ["r²SCAN and HSE06 on the channel's crystal in our DFT code (8 atoms): 40 s on 16 vCPUs (AMD EPYC).", "melt, quench and vibrations of the glass with PET-MAD, 6 runs (100 atoms): 1,555 to 1,980 s each on 4 vCPUs (AMD EPYC).", "r²SCAN relaxation of the glass in our DFT code, 6 runs (100 atoms): 198 to 371 s each on 16 vCPUs (AMD EPYC, Intel Xeon).", "levels of the glass in our DFT code, once with HSE06 and twice with dielectric-dependent PBE0, 6 runs (100 atoms): 230 to 503 s each on 16 vCPUs (AMD EPYC, Intel Xeon).", "melt and quench of the insulator on the channel with PET-MAD, 10 runs (218 atoms): 597 to 1,626 s each on 16 vCPUs (AMD EPYC, Intel Xeon).", "r²SCAN relaxation of the stack in our DFT code, 10 runs (218 atoms): 167 to 745 s each on 16 vCPUs (AMD EPYC, Intel Xeon)."]}